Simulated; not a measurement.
{"formula": "Sr11Ca3", "space_group": "Immm", "property": "plasma frequency and Fermi velocity", "method": {"name": "r²SCAN", "program": "The DFT code and BoltzTraP2 26.3.1", "known_error": "In our tests on 28 metals, its plasma frequencies missed the measured ones by 13% in the median and were mostly too high, most of all in the magnets Fe and FeSn, at 1.7 and 2.6 times the measured."}, "notes": ["BoltzTraP2 interpolated the bands from 403 irreducible k-points. The sums over the Fermi surface are at 300 K, without spin–orbit coupling. The plasma frequency is Drude's, unscreened. All electrons are taken to have one mean free path λ, which isn't calculated. Correlations that make electrons heavier are left out.", "These are the figures of the magnetic order that is given, and can change much with that order."], "caution": "The crystal's structure or ground state is in some doubt; see the notes after the results.", "values": {"plasma_frequency_eV": 1.37, "rms_fermi_velocity_1e5_m_per_s": 2.18, "resistivity_times_mean_free_path_1e-16_ohm_m2": 66.9, "lowest_plasma_frequency_eV": 0.77, "highest_plasma_frequency_eV": 1.95, "resistivity_times_mean_free_path_along_best_axis_1e-16_ohm_m2": 39.0, "resistivity_times_mean_free_path_along_worst_axis_1e-16_ohm_m2": 161}, "structure": {"cell": {"a": 4.171, "b": 18.034, "c": 20.462}, "sites": [["Sr", "2a", 0, 0, 0], ["Sr", "4h", 0, 0.2674, 0.5], ["Sr", "8l", 0, 0.1068, 0.3537], ["Sr", "8l", 0, 0.1922, 0.1722], ["Ca", "2d", 0.5, 0, 0.5], ["Ca", "4j", 0.5, 0, 0.1932]], "relaxed_in": "r²SCAN", "starting_structure": "a calculated one from the Alexandria database"}, "ground_state": {"method": "r²SCAN", "program": "dft", "energy_above_hull_meV_per_atom": 64, "magnetic_order": "antiferromagnetic"}, "notes_on_the_results": {"notes": ["The plasma frequency is 1.95 eV along b, 1.11 along a and 0.77 along c, with a root mean square of 1.37. On their own k-mesh, these sums have 0.83 states per eV and atom at the Fermi level.", "The resistivity times λ is 39.0 × 10⁻¹⁶ Ω m² along b, 76.9 along a and 161 along c, with a harmonic mean of 66.9.", "The remaining notes are on the crystal's structure and ground state.", "DFT often gives a metal weak moments that the real one lacks, so this one's may not be real."]}, "run_times": {"this_property": ["r²SCAN single point with band energies, 7 runs (14 atoms, 144 k-points, spin-polarised): from 68 s (bands at 31 k-points) to 4.4 min (bands at 320 k-points) on 16 vCPUs, summing to 19 min.", "BoltzTraP2, band interpolation and Boltzmann transport, 4 runs (14 atoms, 28 bands): from 4 s (31 irreducible k-points) to 7 s (403 irreducible k-points) on 4 vCPUs (AMD EPYC), summing to 21 s.", "Together these used 5.1 vCPU-hours."]}}